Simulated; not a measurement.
{"formula": "NaCePdSe3", "space_group": "P2_1/m", "property": "orbital make-up of the electronic states", "method": {"name": "r²SCAN+rVV10, with Löwdin's projections of the states", "program": "our DFT code", "known_error": "In our tests on 61 crystals, our DFT code and VASP agreed within 0.05 eV on a centre and 1 point on a share nine times in ten, but another choice of orbitals often changes a share by 10 to 60% of itself, and typically moves a centre by 0.1 eV, or by 0.3 for an early metal's d and 0.7 for a metal's p."}, "notes": ["Our DFT code projects the states on free atoms' orbitals, made orthogonal by Löwdin's method, and our own script averages over energy, so counts and shares are approximate.", "A shell's centre is the mean energy of the middle 80% of its filled states, over all its element's atoms, and its marks are the means around their 10% and 90% points. Its count includes its share of the bonds, so a formally empty shell has one too.", "Energies are from the Fermi level, and states are counted down to −12 eV, or −17 for Ce 5d and Se 4p. A shell may have gaps between its marks, so its centre is a mean and needn't be a level. Weight in a distant band can pull a mark far out, and the centre too.", "Densities of states are of both spins, and are converged to about 5%, except beside narrow peaks and in dips. Those at the Fermi level are averaged over about 0.1 eV, so beside a steep edge they take in its tail.", "The rest of the states lies in shells that aren't named, such as most elements' outer s, or in no orbital, as between the atoms. Most metals' empty p shells aren't projected on, so their neighbours' counts and shares take in part of that weight.", "The d shell of Ce is wide enough to take in part of the neighbours' states, so its weight in the filled states and at the Fermi level can be too high.", "These states are calculated without spin–orbit coupling, which would split Ce 4f and Se 4p.", "The remaining notes are on the crystal's structure and ground state.", "r²SCAN leaves the 4f electron of trivalent Ce at the Fermi level, which can make an insulator a metal. A partly filled 4f shell has several states in r²SCAN, and a calculation can end in one that is up to 0.1 eV per atom above the lowest."], "values": {"filled_shells": {"Ce 5d": {"electrons_per_atom": 2.2, "centre_eV": null, "lower_mark_eV": null, "upper_mark_eV": -1.2}, "Ce 4f": {"electrons_per_atom": 1.0, "centre_eV": -1.07, "lower_mark_eV": -2.4, "upper_mark_eV": -0.2}, "Pd 4d": {"electrons_per_atom": 9.1, "centre_eV": -2.73, "lower_mark_eV": -4.7, "upper_mark_eV": -0.7}, "Se 4p": {"electrons_per_atom": 4.5, "centre_eV": -2.65, "lower_mark_eV": -4.5, "upper_mark_eV": -0.9}}, "states_at_the_fermi_level_per_eV_per_atom": 0.31, "mean_states_per_eV_per_atom_in_ranges_from_the_fermi_level": {"−1.5 to 0 eV": 0.64, "−0.3 to 0 eV": 0.46, "0 to 0.3 eV": 0.35, "0 to 1.5 eV": 1.67}, "shares_at_the_fermi_level_percent": {"Se 4p": 36, "Pd 4d": 32, "Ce 4f": 24, "Ce 5d": 4, "the rest": 4}, "states_at_the_fermi_level_per_eV_per_atom_of_its_element": {"Ce 5d": 0.07, "Ce 4f": 0.46, "Pd 4d": 0.6, "Se 4p": 0.22}}, "structure": {"cell": {"a": 8.134, "b": 4.189, "c": 9.098, "beta": 102.3}, "sites": [["Na", "2e", 0.1878, 0.25, 0.2246], ["Ce", "2e", 0.686, 0.25, 0.1669], ["Pd", "2e", 0.0976, 0.25, 0.5675], ["Se", "2e", 0.0912, 0.25, 0.861], ["Se", "2e", 0.5637, 0.25, 0.8388], ["Se", "2e", 0.7688, 0.25, 0.4873]], "relaxed_in": "r²SCAN+rVV10", "starting_structure": "a calculated one from the Alexandria database"}, "ground_state": {"method": "r²SCAN+rVV10", "program": "our DFT code", "energy_above_hull_meV_per_atom": 130, "magnetic_order": "none"}, "notes_on_the_results": {"notes": ["Part of Ce 5d lies far down, among the s bands, which pull its lower mark down to −11.3 eV, and can pull its centre too, which comes out at −3.51 eV, so neither is given as a value.", "Within 1.5 eV of the Fermi level the density of states, per eV and atom and averaged over about 0.1 eV, is highest (4.51) at +0.50 eV. It stays above half of that from +0.38 to +0.88 eV. Within 1.5 eV of the Fermi level it is lowest (0.009) at the upper end of that range."]}, "run_times": {"this_property": ["Our DFT code, r²SCAN+rVV10 single point with density of states (12 atoms, 180 k-points, 1,152-point k-mesh for the density of states): 2.3 min on 16 vCPUs (Intel Xeon)."]}}